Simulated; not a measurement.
{"formula": "KDy(C2O4)(SO4)·H2O", "space_group": "P2_1/c", "property": "Bader charges", "method": {"name": "r²SCAN+rVV10, with Bader's analysis of the density", "program": "our DFT code", "known_error": "In our tests on ten compounds of lanthanides with 4f in the core, our DFT code's charge on the lanthanide was 0.03 to 0.08 e higher than VASP's, and no other element's differed by more."}, "notes": ["Sites are numbered by element in the order of the structure's list, and are given only where an element's atoms differ by 0.05 e or more.", "A Bader charge is not an oxidation state: in a salt it's usually smaller, and in an alloy it also counts how the atoms share the space.", "Our own script averages the atoms' charges, and gives any maximum of the density on a bond between two like atoms of a non-metal or metalloid to those atoms.", "The remaining notes are on the crystal's structure and ground state.", "Dy is calculated as trivalent, with its 4f electrons held in the core, so their moment and levels are left out. Its PAW file is pslibrary's, regenerated with an added f projector that was set by agreement with VASP.", "The gap in r²SCAN+rVV10 is usually too narrow, but the 4f levels that are left out, above all Pr's and Tb's, can really lie inside a wide gap, and make the real one narrower still."], "values": {"mean_charges_e": {"K": 0.89, "Dy": 2.33, "H": 0.64, "C": 1.76, "S": 4.11, "O": -1.35}, "charges_of_unlike_sites_e": {"O1": -1.44, "O2": -1.28, "O3": -1.29, "O4": -1.44, "O5": -1.28, "O6": -1.43, "O7": -1.28, "O8": -1.28, "O9": -1.44}, "mean_basin_volumes_Å3": {"K": 19.5, "Dy": 12.8, "H": 1.6, "C": 4.2, "S": 3.4, "O": 15.0}}, "structure": {"cell": {"a": 6.497, "b": 8.448, "c": 14.424, "beta": 112.99}, "sites": [["K", "4e", 0.0375, 0.1515, 0.3027], ["Dy", "4e", 0.3304, 0.244, 0.5858], ["H", "4e", 0.0345, 0.4634, 0.4213], ["H", "4e", 0.2696, 0.0334, 0.9172], ["C", "4e", 0.3659, 0.5332, 0.733], ["C", "4e", 0.4113, 0.0376, 0.7791], ["S", "4e", 0.2636, 0.6655, 0.0274], ["O", "4e", 0.0531, 0.7427, 0.9611], ["O", "4e", 0.1767, 0.093, 0.945], ["O", "4e", 0.2167, 0.0521, 0.1707], ["O", "4e", 0.2466, 0.0069, 0.5034], ["O", "4e", 0.2626, 0.1278, 0.723], ["O", "4e", 0.3024, 0.689, 0.1336], ["O", "4e", 0.3481, 0.6089, 0.804], ["O", "4e", 0.3941, 0.554, 0.3449], ["O", "4e", 0.4502, 0.7364, 0.0073]], "relaxed_in": "r²SCAN+rVV10", "starting_structure": "a measured one from the Crystallography Open Database"}, "ground_state": {"method": "r²SCAN+rVV10", "program": "our DFT code", "energy_above_hull_meV_per_atom": 14, "magnetic_order_without_4f_moments": "none"}, "run_times": {"this_property": ["Our DFT code, r²SCAN+rVV10 single point with Bader charges (64 atoms, 60 k-points): 1.7 min on 16 vCPUs (Intel Xeon)."]}}